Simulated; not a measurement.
{"formula": "K4CaU3O12", "space_group": "Im-3m", "property": "elastic stiffness", "method": {"name": "r²SCAN, from the stresses under strains of about 1% with the atoms relaxed, at 0 K", "program": "dft", "known_error": "In our tests of r²SCAN on semiconductors and insulators without moments, the bulk modulus was typically 6% from the measured one (167 crystals), and the shear modulus 4%, mostly too high (57)."}, "notes": ["The constants are the independent ones, in Voigt's notation.", "The first three moduli are a polycrystal's, as Hill's means of Reuss's and Voigt's bounds, and they give the sound speeds and the Debye temperature. The hydrostatic bulk modulus is a single crystal's, in the limit of zero pressure. The minimum conductivity is Cahill's estimate of what vibrations alone would carry in the same solid fully disordered, at high temperature, and isn't the crystal's.", "An elastically stable crystal can still have unstable vibrations.", "The values leave out spin–orbit coupling.", "The remaining notes are on the crystal's structure and ground state.", "Where empty 5f levels set the gap, that in r²SCAN can be far narrower than a hybrid functional's, and we haven't tested it against measurement.", "With spin–orbit coupling a gap in r²SCAN is usually too narrow, so it needn't be nearer the real one than the gap without."], "structure": {"cell": {"a": 8.602}, "sites": [["K", "8c", 0.25, 0.25, 0.25], ["Ca", "2a", 0, 0, 0], ["U", "6b", 0, 0.5, 0.5], ["O", "12d", 0.25, 0, 0.5], ["O", "12e", 0.2734, 0, 0]], "relaxed_in": "r²SCAN", "starting_structure": "a measured one from the Crystallography Open Database"}, "values": {"bulk_modulus_GPa": 106, "shear_modulus_GPa": 55.2, "young_modulus_GPa": 141, "poisson_ratio": 0.28, "elastically_stable": true, "elastic_constants_GPa": {"C11": 223, "C12": 48.0, "C44": 40.3}, "density_g_per_cm3": 5.75, "hydrostatic_bulk_modulus_GPa": 106, "bulk_modulus_bounds_GPa": [106, 106], "shear_modulus_bounds_GPa": [51.3, 59.1], "universal_anisotropy_index": 0.76, "bulk_over_shear_modulus": 1.92, "young_moduli_along_x_y_z_GPa": [206, 206, 206], "linear_compressibilities_along_x_y_z_per_TPa": [3.14, 3.14, 3.14], "longitudinal_sound_speed_km_per_s": 5.59, "transverse_sound_speed_km_per_s": 3.1, "mean_sound_speed_km_per_s": 3.45, "debye_temperature_K": 409, "minimum_lattice_thermal_conductivity_W_per_m_K": 1.0}, "ground_state": {"method": "r²SCAN", "program": "dft", "energy_above_hull_meV_per_atom": 0, "magnetic_order": "none"}, "run_times": {"this_property": ["r²SCAN relaxation in a fixed cell for the elastic constants, 2 runs (20 atoms, 4×4×4 k-mesh, 5 steps): 37 to 43 s each on 16 vCPUs (AMD EPYC).", "r²SCAN relaxation in a fixed cell for the elastic constants (20 atoms, 4×4×4 k-mesh, 2 steps): 27 s on 4 vCPUs (AMD EPYC).", "Together these used 23 vCPU-minutes."]}}